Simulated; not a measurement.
{"material": "amorphous B₀.₉Be₀.₁O₁.₄₅ on GaN", "family": "amorphous insulators on GaN and silicon carbide", "design": {"channel": "GaN", "host": "B", "guest": "Be", "share": 0.1, "nitrogen": 0}, "what": "one cell of amorphous B₀.₉Be₀.₁O₁.₄₅", "formula": "Be5B48O77", "method": "Quenched from the melt with the learned potential PET-MAD, which also gave the vibrations, and relaxed with its cell in r²SCAN (our DFT code). The gap with vibrations is from one snapshot, so its difference from the gap at rest is noisy. A gap is at Γ. It passes over one filled level for every 20 anions, and up to as many empty ones that are spread over fewer than ten atoms. The optical permittivity is from r²SCAN in VASP.", "check_against_measurements": {"summary": "Barriers for holes were compared with 18 photoemission values from three groups, mostly of simple oxides on GaN. A change of insulator within one group's values was 0.63 eV off, against 1.03 eV for predicting no change, but among the metal oxides alone it was hardly better than predicting no change. Barriers for electrons failed the same check (1.6 eV off, no better than no change), and oxynitrides, the interface's own dipole and the other properties are unchecked.", "properties": {"barrier for holes": {"bar": "missed, with an error in a change of 0.63 eV, where 0.5 was allowed and predicting no change gives 1.03", "least_change_taken_as_resolved": "0.65 eV"}}, "failed": {"barrier for electrons": "an error in a change of 1.63 eV, against a bar of 0.50 and 1.60 for predicting no change"}}, "known_limit": "Against 12 measured cases on GaN and SiC, ten of this method's conduction edges were within about 0.8 eV, as often high as low. MgO's was about 3 eV too low, and that of an oxide of Al and Ti 1.5 eV too high. So a change in the barrier for electrons between insulators was no better than predicting none.", "caveats": ["By our own rule, a cell is partly crystallised if its cations' strongest Bragg peak is over half a perfect crystal's. Glassy ones have 0.15 to 0.4 of it, and some lie between.", "The hybrid's gaps of these glasses can miss those of real films by about 2 eV either way. Silica's is 9.9 eV against a measured 8.9 (Afanas'ev and Stesmans, 2000), and MgO's barriers on GaN are 2.3 eV for holes and 0.1 for electrons, against a measured 1.2 and 2.8 (Supardan and colleagues, 2019)."], "quench_ps": 14.4, "partly_crystallised": false, "density_g_cm3": 1.63, "optical_permittivity_zz": 1.957, "gap_ev": {"r2scan": 6.082, "hse06": 7.107, "dielectric_dependent_pbe0": 10.421, "dielectric_dependent_pbe0_with_vibrations": 10.059}, "cations": {"B": {"anions_around": 3.042, "median_bond_angstrom": 1.369}, "Be": {"anions_around": 3.4, "median_bond_angstrom": 1.554}}, "largest_force_left_ev_angstrom": 0.047, "structure_from_learned_potential": {"lattice_angstrom": [[12.176, 0.0, 0.0], [0.0, 12.176, 0.0], [0.0, 0.0, 12.176]], "sites_fractional": [["Be", 0.9341, 0.7314, 0.3268], ["O", 0.708, 0.8079, 0.1338], ["O", 0.6121, 0.0788, 0.7224], ["B", 0.0596, 0.3467, 0.7564], ["B", 0.7734, 0.7219, 0.6444], ["B", 0.7322, 0.7055, 0.0517], ["O", 0.0814, 0.4501, 0.7198], ["O", 0.8288, 0.6727, 0.3573], ["Be", 0.2323, 0.8689, 0.0115], ["O", 0.1436, 0.2673, 0.7542], ["O", 0.2651, 0.1018, 0.3153], ["B", 0.6229, 0.799, 0.8923], ["O", 0.5267, 0.9428, 0.6177], ["O", 0.8637, 0.5906, 0.8793], ["B", 0.817, 0.92, 0.6526], ["O", 0.0095, 0.0944, 0.0358], ["O", 0.7989, 0.0606, 0.4016], ["O", 0.8491, 0.1917, 0.9902], ["B", 0.9541, 0.1917, 0.0307], ["O", 0.5189, 0.1721, 0.8698], ["O", 0.5581, 0.7041, 0.2057], ["O", 0.7015, 0.6108, 0.1125], ["B", 0.4574, 0.807, 0.7811], ["O", 0.2941, 0.4394, 0.1128], ["Be", 0.3487, 0.7642, 0.4318], ["B", 0.1007, 0.33, 0.0715], ["O", 0.9558, 0.7607, 0.8641], ["B", 0.3567, 0.541, 0.4419], ["O", 0.4282, 0.838, 0.4855], ["O", 0.0784, 0.1146, 0.8609], ["B", 0.5314, 0.0481, 0.6474], ["O", 0.2632, 0.8663, 0.1364], ["B", 0.141, 0.6782, 0.0173], ["B", 0.0714, 0.7969, 0.4992], ["B", 0.745, 0.45, 0.524], ["B", 0.9536, 0.7069, 0.1071], ["O", 0.3648, 0.2768, 0.1928], ["B", 0.5353, 0.9742, 0.2877], ["B", 0.7796, 0.1967, 0.9056], ["O", 0.6345, 0.9081, 0.9043], ["B", 0.8531, 0.3515, 0.7958], ["B", 0.3434, 0.9616, 0.8716], ["B", 0.0388, 0.0433, 0.9402], ["O", 0.3577, 0.2876, 0.6012], ["B", 0.8011, 0.6393, 0.4567], ["O", 0.0154, 0.9354, 0.9302], ["O", 0.164, 0.7735, 0.9694], ["O", 0.0581, 0.189, 0.5604], ["B", 0.1893, 0.1227, 0.3928], ["O", 0.7798, 0.3439, 0.536], ["O", 0.7656, 0.9747, 0.5708], ["O", 0.4315, 0.5578, 0.36], ["O", 0.2638, 0.9693, 0.9463], ["B", 0.009, 0.9004, 0.6707], ["O", 0.7741, 0.2794, 0.8311], ["B", 0.8227, 0.5594, 0.7794], ["B", 0.4096, 0.1578, 0.8334], ["B", 0.3772, 0.0994, 0.323], ["B", 0.0284, 0.2147, 0.4536], ["B", 0.4602, 0.2352, 0.5929], ["B", 0.2168, 0.6584, 0.5469], ["B", 0.6146, 0.6077, 0.1814], ["O", 0.4614, 0.1247, 0.6027], ["O", 0.6196, 0.0208, 0.3443], ["O", 0.5516, 0.7569, 0.8149], ["B", 0.5514, 0.4099, 0.5814], ["O", 0.7772, 0.9778, 0.0562], ["O", 0.9601, 0.3138, 0.7935], ["O", 0.6802, 0.7212, 0.9519], ["O", 0.4808, 0.3751, 0.3197], ["O", 0.638, 0.4732, 0.5518], ["B", 0.7316, 0.0074, 0.3307], ["O", 0.5528, 0.2959, 0.5771], ["O", 0.1687, 0.5825, 0.6122], ["O", 0.2982, 0.7815, 0.319], ["O", 0.457, 0.4618, 0.612], ["B", 0.7592, 0.9181, 0.143], ["B", 0.4945, 0.4843, 0.3], ["Be", 0.2842, 0.2984, 0.7249], ["O", 0.0247, 0.7574, 0.4109], ["O", 0.7683, 0.7172, 0.5337], ["O", 0.9145, 0.9591, 0.6969], ["O", 0.176, 0.7597, 0.5339], ["B", 0.1265, 0.1508, 0.7706], ["O", 0.3162, 0.4454, 0.4819], ["O", 0.4364, 0.1921, 0.349], ["B", 0.3555, 0.4103, 0.5878], ["O", 0.2062, 0.0799, 0.4967], ["B", 0.8951, 0.6887, 0.92], ["O", 0.7024, 0.1111, 0.8933], ["O", 0.3466, 0.2453, 0.8164], ["B", 0.2824, 0.3308, 0.1412], ["O", 0.7787, 0.6279, 0.7053], ["O", 0.1861, 0.2756, 0.1205], ["O", 0.2216, 0.5986, 0.0301], ["B", 0.2823, 0.8267, 0.2284], ["O", 0.9332, 0.2697, 0.4381], ["B", 0.7969, 0.0662, 0.5138], ["O", 0.0257, 0.8806, 0.5618], ["O", 0.4217, 0.7919, 0.6745], ["B", 0.6048, 0.8017, 0.1869], ["O", 0.9974, 0.289, 0.0619], ["O", 0.9513, 0.751, 0.2031], ["B", 0.2102, 0.4921, 0.0573], ["O", 0.0738, 0.8639, 0.7543], ["O", 0.811, 0.5288, 0.4845], ["O", 0.3135, 0.6412, 0.4839], ["O", 0.0362, 0.6524, 0.0537], ["O", 0.0977, 0.1851, 0.3699], ["O", 0.3801, 0.0512, 0.8123], ["O", 0.3945, 0.8618, 0.8551], ["O", 0.163, 0.0873, 0.6864], ["O", 0.8576, 0.711, 0.0318], ["B", 0.8462, 0.2604, 0.5108], ["B", 0.4265, 0.2847, 0.2862], ["O", 0.7777, 0.9482, 0.2486], ["B", 0.1756, 0.4879, 0.67], ["B", 0.605, 0.1212, 0.8237], ["O", 0.8252, 0.1618, 0.5631], ["B", 0.0222, 0.8524, 0.8549], ["O", 0.4286, 0.0047, 0.2977], ["O", 0.2705, 0.4279, 0.6803], ["O", 0.5753, 0.5136, 0.2286], ["B", 0.1432, 0.1177, 0.5803], ["O", 0.8209, 0.4495, 0.7559], ["O", 0.117, 0.4338, 0.0306], ["Be", 0.7097, 0.9889, 0.9539], ["O", 0.5535, 0.8962, 0.2094], ["B", 0.4567, 0.8573, 0.5895], ["O", 0.7784, 0.8226, 0.6946]]}, "structure_after_r2scan": {"lattice_angstrom": [[11.871, -0.265, -0.404], [-0.265, 12.38, 0.17], [-0.404, 0.17, 12.469]], "sites_fractional": [["Be", 0.94, 0.7474, 0.3344], ["O", 0.6794, 0.8245, 0.1376], ["O", 0.6066, 0.0931, 0.7166], ["B", 0.0846, 0.3334, 0.7388], ["B", 0.7974, 0.6821, 0.6404], ["B", 0.7038, 0.7243, 0.0568], ["O", 0.0998, 0.4348, 0.6946], ["O", 0.8983, 0.6367, 0.3744], ["Be", 0.2098, 0.8766, 0.0222], ["O", 0.1706, 0.2588, 0.7334], ["O", 0.2527, 0.1192, 0.3008], ["B", 0.5902, 0.8168, 0.9012], ["O", 0.5044, 0.946, 0.6371], ["O", 0.8277, 0.6096, 0.8988], ["B", 0.8122, 0.8765, 0.635], ["O", 0.0847, 0.1133, 0.0016], ["O", 0.794, 0.0316, 0.4237], ["O", 0.8951, 0.1457, 0.9493], ["B", 0.9992, 0.1805, 0.9939], ["O", 0.519, 0.1461, 0.8735], ["O", 0.5456, 0.7025, 0.2145], ["O", 0.6889, 0.629, 0.1193], ["B", 0.4094, 0.8507, 0.7994], ["O", 0.2809, 0.4624, 0.1607], ["Be", 0.3172, 0.7752, 0.4327], ["B", 0.1022, 0.3424, 0.0653], ["O", 0.9236, 0.7774, 0.8728], ["B", 0.366, 0.5388, 0.4253], ["O", 0.3863, 0.8459, 0.509], ["O", 0.0914, 0.0909, 0.8153], ["B", 0.5217, 0.0528, 0.6451], ["O", 0.2861, 0.8861, 0.127], ["B", 0.112, 0.6915, 0.0627], ["B", 0.0859, 0.8009, 0.4921], ["B", 0.7747, 0.4245, 0.5327], ["B", 0.9195, 0.7303, 0.1233], ["O", 0.3763, 0.2989, 0.1951], ["B", 0.5173, 0.9759, 0.2915], ["B", 0.8077, 0.1837, 0.8896], ["O", 0.6354, 0.9176, 0.8981], ["B", 0.8914, 0.349, 0.8112], ["B", 0.3024, 0.0048, 0.8876], ["B", 0.0909, 0.0358, 0.9198], ["O", 0.3594, 0.2852, 0.5719], ["B", 0.8575, 0.6027, 0.4657], ["O", 0.0056, 0.9497, 0.9242], ["O", 0.1379, 0.7779, 0.0019], ["O", 0.0597, 0.1547, 0.5524], ["B", 0.1796, 0.1214, 0.3791], ["O", 0.8017, 0.3219, 0.5679], ["O", 0.7443, 0.9529, 0.5895], ["O", 0.4471, 0.5571, 0.3552], ["O", 0.2066, 0.9777, 0.9417], ["B", 0.0287, 0.8633, 0.6699], ["O", 0.8021, 0.2805, 0.8364], ["B", 0.8371, 0.5547, 0.8056], ["B", 0.4125, 0.1777, 0.8353], ["B", 0.3674, 0.1092, 0.3136], ["B", 0.0161, 0.187, 0.4515], ["B", 0.4605, 0.2308, 0.5729], ["B", 0.2204, 0.6396, 0.512], ["B", 0.6059, 0.6147, 0.1871], ["O", 0.4531, 0.1221, 0.5871], ["O", 0.6068, 0.0205, 0.3499], ["O", 0.4945, 0.7881, 0.8379], ["B", 0.5681, 0.3979, 0.5598], ["O", 0.7637, 0.9912, 0.0681], ["O", 0.989, 0.3014, 0.7847], ["O", 0.6343, 0.7336, 0.9645], ["O", 0.4998, 0.3766, 0.335], ["O", 0.6654, 0.455, 0.539], ["B", 0.72, 0.0017, 0.3423], ["O", 0.5604, 0.2862, 0.5605], ["O", 0.169, 0.571, 0.5805], ["O", 0.3065, 0.7965, 0.3092], ["O", 0.4751, 0.4534, 0.5781], ["B", 0.7397, 0.9308, 0.1513], ["B", 0.5074, 0.4839, 0.3051], ["Be", 0.3039, 0.301, 0.6968], ["O", 0.0108, 0.8207, 0.4137], ["O", 0.8211, 0.6782, 0.5358], ["O", 0.9252, 0.9013, 0.6381], ["O", 0.1797, 0.7344, 0.4715], ["B", 0.156, 0.1404, 0.747], ["O", 0.317, 0.4421, 0.4552], ["O", 0.4379, 0.1951, 0.345], ["B", 0.3652, 0.4052, 0.5568], ["O", 0.2127, 0.074, 0.4771], ["B", 0.8617, 0.7092, 0.9306], ["O", 0.7123, 0.1121, 0.8848], ["O", 0.3963, 0.2681, 0.7786], ["B", 0.2856, 0.352, 0.1534], ["O", 0.8041, 0.5914, 0.7058], ["O", 0.1987, 0.2931, 0.103], ["O", 0.1949, 0.6222, 0.1006], ["B", 0.3003, 0.8448, 0.22], ["O", 0.9172, 0.2377, 0.4467], ["B", 0.7847, 0.0407, 0.5318], ["O", 0.0998, 0.8352, 0.5954], ["O", 0.3588, 0.8355, 0.6984], ["B", 0.5831, 0.8048, 0.1968], ["O", 0.0084, 0.2861, 0.0269], ["O", 0.9104, 0.7766, 0.2142], ["B", 0.1902, 0.5135, 0.1095], ["O", 0.0662, 0.857, 0.7746], ["O", 0.8534, 0.4933, 0.494], ["O", 0.3243, 0.6322, 0.4666], ["O", 0.0031, 0.6695, 0.0907], ["O", 0.0786, 0.1724, 0.3644], ["O", 0.3206, 0.1115, 0.8621], ["O", 0.3716, 0.9256, 0.867], ["O", 0.2061, 0.0887, 0.6664], ["O", 0.8283, 0.7403, 0.0359], ["B", 0.8453, 0.2329, 0.5299], ["B", 0.4376, 0.2929, 0.2917], ["O", 0.7594, 0.9571, 0.2556], ["B", 0.1878, 0.4781, 0.6397], ["B", 0.6077, 0.1184, 0.8201], ["O", 0.8138, 0.1362, 0.5788], ["B", 0.001, 0.8632, 0.8616], ["O", 0.4109, 0.0135, 0.29], ["O", 0.2878, 0.4268, 0.6487], ["O", 0.5808, 0.515, 0.2302], ["B", 0.1604, 0.1031, 0.5649], ["O", 0.8834, 0.4561, 0.8147], ["O", 0.1001, 0.4534, 0.0645], ["Be", 0.7133, 0.9966, 0.955], ["O", 0.5262, 0.8881, 0.229], ["B", 0.413, 0.8745, 0.6092], ["O", 0.7702, 0.7802, 0.677]]}, "run_times": ["r²SCAN and HSE06 on the channel's crystal in our DFT code (4 atoms): 11 s on 16 vCPUs (Intel Xeon).", "melt, quench and vibrations of the glass with PET-MAD, 6 runs (130 atoms): 5,224 to 5,422 s each on 4 vCPUs (AMD EPYC).", "r²SCAN relaxation of the glass in our DFT code, 6 runs (130 atoms): 311 to 1,021 s each on 16 vCPUs (AMD EPYC, Intel Xeon).", "levels of the glass in our DFT code, once with HSE06 and twice with dielectric-dependent PBE0, 6 runs (130 atoms): 217 to 581 s each on 16 vCPUs (AMD EPYC, Intel Xeon).", "melt and quench of the insulator on the channel with PET-MAD, 10 runs (319 atoms): 1,572 to 3,678 s each on 16 vCPUs (AMD EPYC).", "r²SCAN relaxation of the stack in our DFT code, 10 runs (409 atoms): 523 to 881 s each on 16 vCPUs (AMD EPYC, Intel Xeon)."]}